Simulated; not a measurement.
{"formula": "WRh2Pd", "space_group": "Pmmn", "property": "electric field gradients and quadrupole couplings", "method": {"name": "r²SCAN", "program": "our DFT code", "known_error": "In our tests on 74 crystals, 83 quadrupole couplings of various elements lay typically 10% from the measured ones, and within 25% four times in five, though small ones can be far off."}, "notes": ["The gradients are for atoms at rest. Vzz is the tensor's principal value of largest size. A coupling is the size of eQVzz/h, for the isotope's tabulated quadrupole moment Q (Stone, IAEA, INDC(NDS)-0833, 2021).", "Spin–orbit coupling is left out, which can move the gradients at and beside W. In our tests it moved some heavy elements' by next to nothing, and Bi's in Bi₂Se₃ by over half.", "The gradient at Pd is what is left of large parts that cancel. In our repeats of gradients over 0.3 × 10²¹ V/m² that passed our other checks, our DFT code's and VASP's sizes differed by over a quarter at 3 of 36 sites of Pd and 12 of 55 of Pt.", "We haven't compared a gradient at W with measurement, so the known error doesn't cover it."], "caution": "Some of these results are doubtful; see the notes after them.", "structure": {"origin_choice": 2, "cell": {"a": 4.362, "b": 5.557, "c": 4.722}, "sites": [["W", "2a", 0.25, 0.25, 0.1786], ["Rh", "4e", 0.25, 0.0023, 0.6753], ["Pd", "2b", 0.25, 0.75, 0.1668]], "relaxed_in": "r²SCAN", "starting_structure": "a calculated one from the Alexandria database"}, "values": {"sites": {"W": {"Vzz_1e21_V_per_m2": 6.12, "asymmetry": 0.26}, "Rh": {"Vzz_1e21_V_per_m2": -2.35, "asymmetry": 0.35}, "Pd": {"Vzz_1e21_V_per_m2": 3.27, "asymmetry": 0.48, "Vzz_axis": "along b (towards a neighbouring W)", "isotope": "105Pd", "quadrupole_coupling_size_MHz": 52.1, "highest_NQR_line_MHz": 15.0}}}, "ground_state": {"method": "r²SCAN", "program": "our DFT code", "energy_above_hull_meV_per_atom": 41, "magnetic_order": "none"}, "notes_on_the_results": {"notes": ["By Löwdin's projections, Pd's d orbitals hold 9.16 electrons, and dxy + dx²−y² − (dxz + dyz)/2 − dz² is +0.04, with z along the axis of Vzz. These counts move charge from anions to cations, so they compare only between sites with like neighbours, and to about 0.03 electron. A positive imbalance makes Vzz more positive, but uneven p orbitals, which aren't counted, often outweigh it.", "At W and Rh, a coarser mesh of k-points may change the gradient by up to a quarter, or by 0.04 × 10²¹ V/m² where it is small."]}, "run_times": {"this_property": ["Our DFT code, r²SCAN single point with electric field gradients, 2 runs (8 atoms): 12 s (1,600 k-points) and 23 s (3,388 k-points) on 16 vCPUs (AMD EPYC).", "Our DFT code, r²SCAN single point (8 atoms, 756 k-points): 35 s on 4 vCPUs (AMD EPYC).", "Together these used 12 vCPU-minutes."]}}